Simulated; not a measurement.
{"formula": "Cs3NiCl5", "space_group": "P-1", "property": "refractive index and optical absorption", "method": {"name": "r²SCAN+U+rVV10 by independent particles, moved to HSE06's gap, without excitons, local fields, phonons or spin–orbit coupling", "program": "dft", "known_error": "We have no test on magnets, and in our tests on 54 other crystals with direct gaps over 1.2 eV, it missed the refractive index measured below the gap by 3% on average."}, "notes": ["In a magnet one shift for all transitions is crude, and those within an ion's own shell, which colour many such crystals, are missing.", "The onsets share the error of HSE06's gap. In our tests on 44 magnetic insulators of 3d metals, HSE06 missed the measured gap, mostly an edge of absorption, by 0.7 eV on average, and was usually too wide.", "The remaining notes are on the crystal's structure and ground state.", "In our tests on five chlorides and bromides, the gap in r²SCAN with a U was up to 1.5 eV too narrow.", "r²SCAN+U+rVV10 can choose the wrong magnetic order, or give one to a crystal that really has none."], "caution": "The crystal's structure or ground state is in some doubt; see the notes after the results.", "values": {"refractive_index_at_long_wavelengths": 1.66, "electronic_permittivity": 2.74, "refractive_index_at_589_nm": 1.68, "refractive_index_at_589_nm_by_polarisation": {"at 31° from c": 1.67, "along a": 1.67, "at 46° from b": 1.7}, "birefringence_at_long_wavelengths": 0.024, "birefringence_at_589_nm": 0.028, "abbe_number": 42, "onset_of_direct_absorption_at_1_per_μm_eV": 3.88, "onset_above_band_gap_eV": 0.05, "onset_of_direct_absorption_at_10_per_μm_eV": 5.09, "direct_absorption_at_589_nm_per_μm": 0, "efficiency_of_an_ideal_solar_cell_0.5_μm_thick_by_direct_absorption_percent": 0.1}, "structure": {"cell": {"a": 9.071, "b": 9.077, "c": 9.595, "alpha": 62.69, "beta": 61.83, "gamma": 89.97}, "sites": [["Cs", "2i", 0.1542, 0.6522, 0.017], ["Cs", "2i", 0.2446, 0.2502, 0.5], ["Cs", "2i", 0.3294, 0.1531, 0.0155], ["Ni", "2i", 0.276, 0.7513, 0.4997], ["Cl", "1a", 0, 0, 0], ["Cl", "1e", 0.5, 0.5, 0], ["Cl", "2i", 0.0347, 0.8028, 0.6763], ["Cl", "2i", 0.2106, 0.6974, 0.3246], ["Cl", "2i", 0.2982, 0.5039, 0.6948], ["Cl", "2i", 0.4943, 0.9977, 0.3042]], "relaxed_in": "r²SCAN+U+rVV10 (U = 2.4 eV on Ni)", "starting_structure": "a measured one from the Crystallography Open Database"}, "ground_state": {"method": "r²SCAN+U+rVV10", "program": "dft", "energy_above_hull_meV_per_atom": 49, "magnetic_order": "antiferromagnetic", "kind_of_order_is_decided_in_this_method": false}, "notes_on_the_results": {"notes": ["Every transition is moved up by 1.04 eV, which makes the least direct gap 3.83 eV, as in HSE06. That is also its band gap.", "The transition across r²SCAN+U+rVV10's least direct gap, at Γ, is forbidden or nearly so: its Kane energy 2|p|²/m is under 0.01 eV. The first transition at that point whose mean Kane energy is 1 eV or more lies 2.50 eV higher.", "The polarisations' onsets lie close together: their spread, from where one reaches 1 per μm to where all do, is 0.01 eV.", "Up to 11 eV, the mean ε₂, smoothed, has peaks of 0.49 at 5.0 eV, 0.67 at 6.1 eV, 1.3 at 7.3 eV and 3.6 at 9.2 eV.", "The remaining notes are on the crystal's structure and ground state.", "The crystal's structure is within 0.1 Å of space group C2/c.", "The crystal's relaxation began in space group I4/mcm with 18 atoms in the primitive cell, and didn't keep that symmetry.", "The magnetic order is undecided, since the lowest states are too close to rank with confidence.", "The gap depends on the order: in r²SCAN+U+rVV10 and on the same k-points, another state, with a net moment of 2.0 μB per formula unit, has a gap that is 0.07 eV narrower."]}, "run_times": {"this_property": ["HSE06 single point with band energies (18 atoms, 3×3×3 k-mesh, bands at 7 k-points, spin-polarised): 2.0 min on 32 vCPUs (AMD EPYC).", "r²SCAN+U+rVV10 single point with independent-particle optics, 2 runs (18 atoms, 4×4×4 k-mesh, spin-polarised): 5.2 min (1 k-point for the optics, 52 empty bands) and 40 min (113 empty bands) on 16 vCPUs (AMD EPYC).", "Together these used 13 vCPU-hours."]}}